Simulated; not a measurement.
{"formula": "V2FeRuAs2", "space_group": "Pm", "property": "magnetic ground state among collinear orders", "method": {"name": "r²SCAN", "program": "dft", "known_error": "On insulators without a U in our tests, it told rightly whether a magnet has a net moment or is an antiferromagnet in 124 of 135, missed measured ordered moments by 0.4 μB on average, and gave an order to 9 of 22 that really have none. Its competing phases and elements may have used any of our builds. Put on one zero, their energies agreed within 0.13 meV per atom in nine of ten, but about one magnetic run in fifty ended in another state."}, "notes": ["r²SCAN puts the magnetic metals Cr, Fe and Co too low in energy beside many of their compounds, so one that has been made can seem unstable, most of all where that element is among its competing phases."], "caution": "Some of these results are doubtful; see the notes after them.", "values": {"magnetic_order": "none", "kind_of_order_is_decided_in_this_method": true, "net_moment_μB_per_formula_unit": 0.0}, "structure": {"cell": {"a": 6.881, "b": 3.948, "c": 13.185, "beta": 99.61}, "sites": [["V", "1a", 0, 0, 0], ["V", "1a", 0.2405, 0, 0.7501], ["V", "1a", 0.488, 0, 0.486], ["V", "1a", 0.7533, 0, 0.2479], ["V", "1b", 0.236, 0.5, 0.2465], ["V", "1b", 0.4799, 0.5, 0.9936], ["V", "1b", 0.7394, 0.5, 0.7453], ["V", "1b", 0.9894, 0.5, 0.4861], ["Fe", "1a", 0.0566, 0, 0.1856], ["Fe", "1a", 0.2993, 0, 0.9336], ["Fe", "1a", 0.8053, 0, 0.4275], ["Fe", "1b", 0.3013, 0.5, 0.4261], ["Ru", "1a", 0.5505, 0, 0.679], ["Ru", "1b", 0.0521, 0.5, 0.6812], ["Ru", "1b", 0.555, 0.5, 0.1828], ["Ru", "1b", 0.8035, 0.5, 0.9349], ["As", "1a", 0.1177, 0, 0.3682], ["As", "1a", 0.355, 0, 0.1173], ["As", "1a", 0.6023, 0, 0.8711], ["As", "1a", 0.8616, 0, 0.608], ["As", "1b", 0.1242, 0.5, 0.8733], ["As", "1b", 0.3595, 0.5, 0.6072], ["As", "1b", 0.6186, 0.5, 0.373], ["As", "1b", 0.8805, 0.5, 0.1256]], "relaxed_in": "r²SCAN", "starting_structure": "a calculated one from the Open Quantum Materials Database"}, "ground_state": {"method": "r²SCAN", "program": "dft", "energy_above_hull_meV_per_atom": 47}, "notes_on_the_results": {"notes": ["No lower state came from starting with parallel or opposed spins.", "In r²SCAN, a gap as narrow as this crystal's is often half the real one, or less."]}}